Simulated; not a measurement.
{"title": "On MgCl₂(10-14), one Mg atom takes 2 N₂H₄", "sort": "ligand addition", "process": "A model of a step in thermal atomic layer etching. Materials and reagents are varied systematically, so this pair needn't be a known or workable etch.", "surface": "MgCl₂(10-14). The reacting atom is one of the top Mg atoms, chosen for its low coordination. It starts with 5 Cl as neighbours, of which no Cl is terminal.", "notation": "Each energy is that of its equation's right side less the left, so it's negative where energy is released. What isn't in square brackets is a gas.", "series": [{"series": "On chlorides, heavier halides and chlorinated surfaces, a metal atom takes 2 N₂H₄", "what_changes": "the surface", "here": "MgCl₂(10-14)"}, {"series": "On the (10-14) face of a dichloride of the CdCl₂ type, a metal atom takes 2 N₂H₄", "what_changes": "the compound", "here": "MgCl₂"}, {"series": "On MgCl₂(10-14), one Mg atom takes 2 of a neutral base", "what_changes": "the ligand", "here": "N₂H₄"}, {"series": "On MgCl₂(10-14), one Mg atom takes one N₂H₄ after another", "what_changes": "their number", "here": 2}], "method": {"slab": "The slab was cut from the crystal, at r²SCAN+rVV10's lattice, as a stoichiometric and nonpolar one whose ending the learned potential PET-MAD chose. Both its sides were relaxed in r²SCAN+rVV10 before its lowest atoms were held. For this record DFT relaxed all but the 18 held atoms of the slab's 72 (Mg₂₄Cl₄₈), in a periodic cell of 13.03 by 13.03 Å at 113° (1.56 nm²) that is 27.5 Å high.", "dft": "Plane-wave PAW DFT in our DFT code, with a cutoff of 570 eV (around which the plane waves fade out), the Γ point alone, Gaussian smearing of 0.02 eV and a dipole correction. Each gas is one molecule in a box, at the same cutoff. Structures were converged on r²SCAN+rVV10's own forces, to 0.03 eV/Å unless a doubt says otherwise, by our optimiser, in which a learned potential only chooses the next point. Each energy is then a single point with a search for lower electronic states, magnetic ones included. The values in HSE06-D3(BJ), rev-vdW-DF2, RPBE and ωB97M-V are such single points on r²SCAN+rVV10's structures, and not those methods' own minima or saddles. RPBE has no dispersion term, so can put a state that dispersion binds, as it does a large adsorbed molecule, far too high.", "search": "Each changed surface was searched with the potential PET-MAD-S 1.6, learned from r²SCAN without spin, with D3(BJ) added, in 144 to 624 relaxations from random starts, short hot dynamics, ligands placed anew and hops of anions. Only forms in which every ligand is whole and bonded to the reacting atom, and no other metal atom has moved by over 1.6 Å, were counted. Those counts include a deeper search, from new starts and with more moves of anions, for the surface with 2 N₂H₄ on its Mg atom and the surface without its Mg atom and 2 Cl. The vacancy was also searched without the limit on moves, which gained 0.1 eV at most. More starts were then made from these states' forms and their relatives' (with other ligands, or more or fewer, on this slab or a like one), and most were first relaxed and ranked with a second learned potential. Such a start led DFT to the given form of [the surface with 1 N₂H₄ on its Mg atom] and [the surface with 2 N₂H₄ on its Mg atom]. This record's counts and times leave out that ranking, and the starts that weren't kept. Molecules' shapes and spins were searched with the learned potential OrbMol-v2. DFT relaxed the lowest one or few of each, and its own lowest is given. A lower form may exist.", "crystal": "The bulk crystal is MgCl₂ in the space group R-3m, relaxed in r²SCAN+rVV10, with a 7×7×7 mesh of k-points."}, "known_errors": ["This sort of step hasn't been checked against measurements on surfaces.", "A search with twice the effort and another seed led DFT to a form of one of the changed surfaces over 0.1 eV lower in 11 of 46 repeated cases (by up to 1.33 eV). Those repeats were made without any deeper search. On halides, slabs with 1.5 to 2.1 times the atoms changed 12 cases' energies by 0.076 eV on average (2.1% of their mean size), and by at most 0.22. VASP, on the same structures and where it found the same total moments, changed 26 cases' energies by 0.035 eV on average (1.3% of their mean size), and by at most 0.18. A finer k-mesh changed 24 cases' energies by 0.007 eV on average (0.2% of their mean size), and by at most 0.08.", "With two or more ligands on the atom, one search alone can miss a far lower form. ", "Molecules and crystals passed our check of the changes between like cases, against measured or tabulated enthalpies, which include the vibrations that these energies lack. r²SCAN+rVV10's mean errors, with their shares of the enthalpies' mean size, were 0.17 eV (5%) for 19 sublimations of halides, 0.10 eV (9%) for 13 gaseous dimers and adducts, 0.31 eV (33%) for 9 gas reactions that each exchange two to four F for Cl (half of it from InF₃ alone) and 0.33 eV (35%) for 4 reactions that form gaseous acetylacetonates. In the first two groups its values mostly lie above the enthalpies. On r²SCAN+rVV10's structures the four shares were 4, 8, 50 and 52% in HSE06-D3(BJ); 11, 10, 39 and 46% in rev-vdW-DF2; 43, 42, 41 and 53% in RPBE; 4, 5, 35 and 24% in ωB97M-V.", "Energies are electronic ones, extrapolated to no smearing, with no zero-point, thermal or entropy terms and no spin–orbit coupling. They hold for this slab and coverage, and the slab's size wasn't varied for this case.", "These are differences between minima. No barrier was calculated, nor any decomposition of the ligands, and each gas is the one written molecule, though some would condense or form larger ones."], "values": [{"quantity": "energy to take up the last ligand", "definition": "[the surface with 1 N₂H₄ on its Mg atom] + N₂H₄ → [the surface with 2 N₂H₄ on its Mg atom]", "eV": {"r²SCAN+rVV10": -1.54, "HSE06-D3(BJ)": -1.47, "rev-vdW-DF2": -1.4, "ωB97M-V": -1.53}}, {"quantity": "energy for the atom to leave with its ligands", "definition": "[the surface with 2 N₂H₄ on its Mg atom] → [the surface without its Mg atom and 2 Cl] + MgCl₂(N₂H₄)₂", "eV": {"r²SCAN+rVV10": 3.45, "HSE06-D3(BJ)": 3.53, "rev-vdW-DF2": 3.11, "RPBE": 1.42, "ωB97M-V": 3.53}, "agreement": "The 4 methods with dispersion agree on the sign, and span 0.42 eV, or 12% of r²SCAN+rVV10's value. RPBE, without dispersion, has the same sign as r²SCAN+rVV10."}, {"quantity": "energy for the atom to leave as its plain halide", "definition": "[the starting surface] → [the surface without its Mg atom and 2 Cl] + MgCl₂", "eV": {"r²SCAN+rVV10": 3.39, "HSE06-D3(BJ)": 3.48, "rev-vdW-DF2": 3.07, "RPBE": 1.98, "ωB97M-V": 3.39}, "agreement": "The 4 methods with dispersion agree on the sign, and span 0.41 eV, or 12% of r²SCAN+rVV10's value. RPBE, without dispersion, has the same sign as r²SCAN+rVV10."}, {"quantity": "energy of the whole removal from this site", "definition": "[the starting surface] + 2 N₂H₄ → [the surface without its Mg atom and 2 Cl] + MgCl₂(N₂H₄)₂", "eV": {"r²SCAN+rVV10": 0.6, "HSE06-D3(BJ)": 0.81, "rev-vdW-DF2": 0.54, "RPBE": 0.02, "ωB97M-V": 0.72}, "agreement": "The 4 methods with dispersion agree on the sign, and span 0.27 eV, or 45% of r²SCAN+rVV10's value."}, {"quantity": "energy of the whole removal from the bulk crystal", "definition": "[one Mg atom's share of the bulk crystal] + 2 N₂H₄ → MgCl₂(N₂H₄)₂", "eV": {"r²SCAN+rVV10": -0.08, "HSE06-D3(BJ)": 0.12, "rev-vdW-DF2": -0.11, "RPBE": -0.43, "ωB97M-V": 0.03}, "agreement": "The 4 methods with dispersion disagree on the sign, and span 0.23 eV. RPBE, without dispersion, has the same sign as r²SCAN+rVV10."}], "notes": ["With 1 N₂H₄, 1 of the surface's own Cl has gone to a new site, and that state's energy includes this, on which the methods can differ much.", "With 2 N₂H₄, 1 of the surface's own Cl has gone to a new site, and that state's energy includes this, on which the methods can differ much."], "states": {"about": "All of these are r²SCAN+rVV10's, unless a key names another method. An atom's number is its place in the cell, and a bonded neighbour is any atom within about 1.3 times the sum of the covalent radii. A slab's gap and edges are those of the whole thin slab at its k-points, surface states and underside included, so they aren't the material's own. Where a molecule has no bound empty level, its LUMO is a state of its box. The dipole is the whole cell's, and is positive where its positive end is on top. Numbers differ from state to state. Positions are those of the reacting atom, its ligands and their bonded neighbours, or of the atoms around a vacancy, with the vacuum along +z.", "each": [{"state": "the starting surface", "formula": "Mg₂₄Cl₄₈", "bonded_neighbours_Å": {"Mg24": "Cl66 2.39, Cl61 2.39, Cl48 2.44, Cl58 2.56, Cl59 2.56"}, "bonds_that_tie_it_to_the_surface_Å": {"Mg24": [2.39, 2.39, 2.44, 2.56, 2.56]}, "bader_charges_e": {"Mg24": 1.74}, "gap_eV": {"r²SCAN+rVV10": 6.11, "HSE06-D3(BJ)": 6.69}, "band_edges_from_the_vacuum_eV": {"r²SCAN+rVV10": {"highest_filled": -7.84, "lowest_empty": -1.73}, "HSE06-D3(BJ)": {"highest_filled": -8.43, "lowest_empty": -1.74}}, "dipole_e_Å": 0.01, "positions_Å": "Mg24 9.83 1.74 13.87; Cl48 9.98 1.96 11.45; Cl58 9.31 4.24 13.98; Cl59 12.34 2.24 13.98; Cl61 10.53 -0.49 14.39; Cl66 7.51 1.51 14.39"}, {"state": "the surface with 1 N₂H₄ on its Mg atom", "formula": "Mg₂₄N₂H₄Cl₄₈", "other_starts_relaxed_by_dft_lie_higher_by_eV": [0.11, 0.13, 0.14], "bonded_neighbours_Å": {"Mg24": "N73 2.15, Cl61 2.41, Cl48 2.46, Cl58 2.46, Cl59 2.49"}, "bonds_that_tie_it_to_the_surface_Å": {"Mg24": [2.41, 2.46, 2.46, 2.49]}, "ligands'_bonds_to_metal_atoms_Å": ["N₂H₄: N73–Mg24 2.15, N74–Mg23 2.20"], "rise_from_its_starting_place_Å": 0.11, "bader_charges_e": {"Mg24": 1.73, "N73": -0.87, "sum over the ligands": -0.02}, "gap_eV": {"r²SCAN+rVV10": 4.76, "HSE06-D3(BJ)": 5.39}, "dipole_e_Å": -0.48}, {"state": "the surface with 2 N₂H₄ on its Mg atom", "formula": "Mg₂₄N₄H₈Cl₄₈", "other_starts_relaxed_by_dft_lie_higher_by_eV": [0.05, 0.14, 0.16, 0.3], "bonded_neighbours_Å": {"Mg24": "N79 2.16, N73 2.17, Cl61 2.47, Cl59 2.53, Cl58 2.54, Cl48 2.60"}, "bonds_that_tie_it_to_the_surface_Å": {"Mg24": [2.47, 2.53, 2.54, 2.6]}, "ligands'_bonds_to_metal_atoms_Å": ["N₂H₄: N73–Mg24 2.17, N74–Mg23 2.20", "N₂H₄: N79–Mg24 2.16"], "rise_from_its_starting_place_Å": 0.4, "bader_charges_e": {"Mg24": 1.74, "N73": -0.84, "N79": -0.85, "sum over the ligands": -0.01}, "gap_eV": {"r²SCAN+rVV10": 5.12, "HSE06-D3(BJ)": 5.74}, "band_edges_from_the_vacuum_eV": {"r²SCAN+rVV10": {"highest_filled": -6.66, "lowest_empty": -1.54}, "HSE06-D3(BJ)": {"highest_filled": -7.28, "lowest_empty": -1.54}}, "dipole_e_Å": 0.15, "positions_Å": "Mg23 6.75 3.83 14.30; Mg24 10.07 1.81 14.27; Cl48 10.00 1.91 11.67; Cl58 9.31 4.23 14.00; Cl59 12.55 2.24 14.01; Cl61 10.74 -0.56 14.47; N73 8.04 1.06 14.50; N74 7.01 1.72 13.75; H75 7.84 1.22 15.49; H76 8.00 0.05 14.34; H77 6.12 1.25 13.88; H78 7.24 1.62 12.76; N79 10.06 2.19 16.39; N80 9.59 1.02 17.11; H81 10.90 2.58 16.81; H82 9.31 2.88 16.51; H83 9.59 1.20 18.10; H84 10.23 0.26 16.91"}, {"state": "N₂H₄", "formula": "N₂H₄", "other_starts_relaxed_by_dft_lie_higher_by_eV": [0.12], "bader_charges_e": {"N1": -0.69}}, {"state": "the surface without its Mg atom and 2 Cl", "formula": "Mg₂₃Cl₄₆", "bonded_neighbours_Å": {"Cl46": "Mg20 2.39, Mg17 2.39", "Cl63": "Mg23 2.30, Mg17 2.50", "Cl57": "Mg15 2.29, Mg20 2.50", "Mg17": "Cl46 2.39, Cl63 2.50, Cl49 2.51, Cl56 2.58, Cl44 2.59, Cl32 2.61", "Mg23": "Cl63 2.30, Cl62 2.34, Cl56 2.39, Cl54 2.40", "Mg15": "Cl57 2.29, Cl59 2.34, Cl47 2.39, Cl58 2.40", "Cl56": "Mg23 2.39, Mg14 2.50, Mg17 2.58", "Mg14": "Cl44 2.46, Cl31 2.47, Cl40 2.47, Cl56 2.50, Cl41 2.53, Cl54 2.54"}, "gap_eV": {"r²SCAN+rVV10": 5.61, "HSE06-D3(BJ)": 6.21}, "dipole_e_Å": 0.23, "positions_Å": "Mg14 6.40 6.47 11.41; Mg15 13.34 -0.01 13.90; Mg17 9.42 4.27 11.63; Mg23 6.79 4.21 13.86; Cl46 9.98 1.95 11.47; Cl56 6.86 4.01 11.48; Cl57 12.39 2.07 14.11; Cl63 9.07 4.16 14.10"}, {"state": "MgCl₂(N₂H₄)₂", "formula": "MgN₄H₈Cl₂", "other_starts_relaxed_by_dft_lie_higher_by_eV": [0.11], "bonded_neighbours_Å": {"Mg1": "N10 2.16, N4 2.16, Cl2 2.26, Cl3 2.26"}, "bader_charges_e": {"Mg1": 1.71, "Cl2": -0.87, "Cl3": -0.87, "N4": -0.83, "N10": -0.83}, "homo_lumo_gap_eV": {"r²SCAN+rVV10": 5.94, "HSE06-D3(BJ)": 6.29}, "positions_Å": "Mg1 8.58 7.86 7.80; Cl2 7.32 8.92 6.26; Cl3 9.94 6.08 8.04; N4 9.72 9.35 8.87; N5 10.15 8.70 10.09; H6 9.04 10.06 9.13; H7 10.49 9.80 8.39; H8 10.56 7.81 9.81; H9 10.85 9.25 10.56; N10 7.24 7.92 9.49; N11 6.72 9.26 9.52; H12 7.84 7.80 10.30; H13 6.50 7.22 9.53; H14 6.40 9.47 8.57; H15 5.93 9.33 10.15"}, {"state": "MgCl₂", "formula": "MgCl₂", "bonded_neighbours_Å": {"Mg1": "Cl3 2.17, Cl2 2.17"}, "bader_charges_e": {"Mg1": 1.7, "Cl3": -0.85}}]}, "run_times": ["r²SCAN+rVV10 relaxation in our DFT code, with the learned potential PET-MAD choosing the steps, 12 runs (69 to 84 atoms): 32 to 230 s each on 16 vCPUs (AMD EPYC, AMD EPYC 9755, Intel Xeon, Intel Xeon Platinum 8488C).", "r²SCAN+rVV10 single point in our DFT code, with a search for lower electronic states, 12 runs (69 to 84 atoms): 41 to 187 s each on 16 vCPUs (AMD EPYC, AMD EPYC 9755, Intel Xeon).", "search for low forms with the learned potential PET-MAD and D3(BJ), 7 runs (69 to 84 atoms): 511 to 2,489 s each on 16 vCPUs (AMD EPYC, Intel Xeon).", "search for low forms with the learned potential PET-MAD and D3(BJ) (72 atoms): 711 s on 32 vCPUs (AMD EPYC).", "rev-vdW-DF2 single point in our DFT code, with a search for lower electronic states, 5 runs (69 to 84 atoms): 30 to 91 s each on 16 vCPUs (AMD EPYC, AMD EPYC 9755).", "RPBE single point in our DFT code, with a search for lower electronic states, 5 runs (69 to 84 atoms): 20 to 49 s each on 16 vCPUs (AMD EPYC, AMD EPYC 9755).", "HSE06-D3(BJ) single point in our DFT code, with a search for lower electronic states, 3 runs (69 to 72 atoms): 12 to 16 s each on one H200.", "ωB97M-V single point in our DFT code, with a search for lower electronic states, 3 runs (69 to 72 atoms): 26 to 29 s each on one H200.", "HSE06-D3(BJ) single point in our DFT code, with a search for lower electronic states, 2 runs (78 to 84 atoms): 14 to 23 s each on one H100.", "ωB97M-V single point in our DFT code, with a search for lower electronic states, 2 runs (78 to 84 atoms): 31 to 38 s each on one H100.", "search for a molecule's low forms with the learned potential OrbMol-v2, 3 runs (3 to 15 atoms): 8 to 86 s each on 8 vCPUs (AMD EPYC).", "r²SCAN+rVV10 relaxation of a molecule in our DFT code, with the learned potential OrbMol-v2 choosing the steps, 5 runs (3 to 15 atoms): 14 to 36 s each on 16 vCPUs (AMD EPYC).", "r²SCAN+rVV10 single point of a molecule in our DFT code, with a search for lower electronic states, 5 runs (3 to 15 atoms): 27 to 146 s each on 8 vCPUs (AMD EPYC, Intel Xeon).", "rev-vdW-DF2 single point of a molecule in our DFT code, with a search for lower electronic states, 3 runs (3 to 15 atoms): 24 to 113 s each on 8 vCPUs (AMD EPYC, Intel Xeon).", "RPBE single point of a molecule in our DFT code, with a search for lower electronic states, 3 runs (3 to 15 atoms): 12 to 52 s each on 8 vCPUs (AMD EPYC, Intel Xeon).", "HSE06-D3(BJ) single point of a molecule in our DFT code, with a search for lower electronic states, 2 runs (3 to 6 atoms): 21 to 25 s each on 8 vCPUs (AMD EPYC).", "ωB97M-V single point of a molecule in our DFT code, with a search for lower electronic states, 2 runs (3 to 6 atoms): 52 to 74 s each on 8 vCPUs (AMD EPYC).", "HSE06-D3(BJ) single point of a molecule in our DFT code, with a search for lower electronic states (15 atoms): 79 s on 16 vCPUs (Intel Xeon Platinum 8259CL).", "ωB97M-V single point of a molecule in our DFT code, with a search for lower electronic states (15 atoms): 99 s on 16 vCPUs (AMD EPYC).", "r²SCAN+rVV10 single point of the bulk crystal in our DFT code, with a search for lower electronic states (3 atoms): 4 s on 16 vCPUs (AMD EPYC).", "rev-vdW-DF2 single point of the bulk crystal in our DFT code, with a search for lower electronic states (3 atoms): 4 s on 16 vCPUs (AMD EPYC).", "RPBE single point of the bulk crystal in our DFT code, with a search for lower electronic states (3 atoms): 4 s on 16 vCPUs (AMD EPYC).", "HSE06-D3(BJ) single point of the bulk crystal in our DFT code, with a search for lower electronic states (3 atoms): 69 s on 16 vCPUs (AMD EPYC).", "ωB97M-V single point of the bulk crystal in our DFT code, with a search for lower electronic states (3 atoms): 16 s on one H200."]}